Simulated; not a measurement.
{"formula": "Ba5Ge2N6", "space_group": "C2/c", "property": "elastic stiffness", "method": {"name": "r²SCAN, from the stresses under strains of about 1% with the atoms relaxed, at 0 K", "program": "dft", "known_error": "In our tests of r²SCAN on semiconductors and insulators without moments, the bulk modulus was typically 6% from the measured one (167 crystals), and the shear modulus 4%, mostly too high (57)."}, "notes": ["The constants are the independent ones, in Voigt's notation, with x along a and y in the plane of a and b.", "The first three moduli are a polycrystal's, as Hill's means of Reuss's and Voigt's bounds, and they give the sound speeds and the Debye temperature. The hydrostatic bulk modulus is a single crystal's, in the limit of zero pressure. The minimum conductivity is Cahill's estimate of what vibrations alone would carry in the same solid fully disordered, at high temperature, and isn't the crystal's.", "An elastically stable crystal can still have unstable vibrations.", "The remaining notes are on the crystal's structure and ground state.", "The gap in r²SCAN is typically 20 to 30% too narrow, by our tests."], "values": {"bulk_modulus_GPa": 68.2, "shear_modulus_GPa": 25.2, "young_modulus_GPa": 67.2, "poisson_ratio": 0.34, "elastically_stable": true, "elastic_constants_GPa": {"C11": 122, "C12": 50.2, "C13": 52.0, "C22": 74.1, "C23": 62.0, "C33": 116, "C44": 29.8, "C55": 31.8, "C66": 25.0, "C15": -0.7, "C25": -8.9, "C35": -13.4, "C46": -8.3}, "density_g_per_cm3": 5.78, "hydrostatic_bulk_modulus_GPa": 65.1, "bulk_modulus_bounds_GPa": [65.1, 71.2], "shear_modulus_bounds_GPa": [23.1, 27.2], "universal_anisotropy_index": 0.98, "bulk_over_shear_modulus": 2.71, "young_moduli_along_x_y_z_GPa": [85.2, 35.7, 62.0], "linear_compressibilities_along_x_y_z_per_TPa": [3.16, 9.81, 2.39], "longitudinal_sound_speed_km_per_s": 4.2, "transverse_sound_speed_km_per_s": 2.09, "mean_sound_speed_km_per_s": 2.34, "debye_temperature_K": 256, "minimum_lattice_thermal_conductivity_W_per_m_K": 0.63}, "structure": {"cell": {"a": 10.649, "b": 7.02, "c": 14.287, "beta": 99.68}, "sites": [["Ba", "4e", 0, 0.1121, 0.25], ["Ba", "8f", 0.0532, 0.231, 0.993], ["Ba", "8f", 0.1561, 0.4275, 0.7117], ["Ge", "8f", 0.2248, 0.3672, 0.4248], ["N", "8f", 0.063, 0.4536, 0.3753], ["N", "8f", 0.1494, 0.0616, 0.6469], ["N", "8f", 0.214, 0.0881, 0.4426]], "relaxed_in": "r²SCAN", "starting_structure": "a calculated one from the Materials Project"}, "ground_state": {"method": "r²SCAN", "program": "dft", "energy_above_hull_meV_per_atom": 7, "magnetic_order": "none"}, "run_times": {"this_property": ["r²SCAN relaxation in a fixed cell for the elastic constants, 9 runs (26 atoms, 36 k-points): from 16 s to 55 s (both of those: 5 steps) on 16 vCPUs, summing to 5.2 min."]}}